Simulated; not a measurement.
{"formula": "Ba3LaSb2O9", "space_group": "P-3m1", "property": "electric field gradients and quadrupole couplings", "method": {"name": "r²SCAN", "program": "dft", "known_error": "In our tests on 74 crystals, 83 quadrupole couplings of various elements lay typically 10% from the measured ones, and within 25% four times in five, though small ones can be far off."}, "notes": ["The gradients are for atoms at rest. Vzz is the tensor's principal value of largest size. A coupling is the size of eQVzz/h, for the isotope's tabulated quadrupole moment Q (Stone, IAEA, INDC(NDS)-0833, 2021). A site's number counts its element's sites in the structure's order.", "Spin–orbit coupling is left out, which can move the gradients at and beside Sb. In our tests it moved some heavy elements' by next to nothing, and Bi's in Bi₂Se₃ by over half."], "caution": "Some of these results are doubtful; see the notes after them.", "structure": {"cell": {"a": 6.084, "c": 7.476}, "sites": [["Ba", "1a", 0, 0, 0], ["Ba", "2d", "1/3", "2/3", 0.317], ["La", "1b", 0, 0, 0.5], ["Sb", "2d", "1/3", "2/3", 0.838], ["O", "3e", 0.5, 0, 0], ["O", "6i", 0.1784, 0.8216, 0.6862]], "relaxed_in": "r²SCAN", "starting_structure": "a calculated one from the Alexandria database"}, "values": {"sites": {"Ba1": {"Vzz_1e21_V_per_m2": 1.88, "asymmetry": 0.0, "isotope": "137Ba", "quadrupole_coupling_size_MHz": 10.7, "highest_NQR_line_MHz": 5.37}, "Ba2": {"Vzz_1e21_V_per_m2": -0.26, "asymmetry": 0.0, "isotope": "137Ba", "quadrupole_coupling_size_MHz": 1.51, "highest_NQR_line_MHz": 0.755}, "La": {"Vzz_1e21_V_per_m2": -6.19, "asymmetry": 0.0, "isotope": "139La", "quadrupole_coupling_size_MHz": 30.8, "highest_NQR_line_MHz": 6.61}, "Sb": {"Vzz_1e21_V_per_m2": -6.35, "asymmetry": 0.0, "Vzz_axis": "along c", "isotope": "121Sb", "quadrupole_coupling_size_MHz": 83.3, "highest_NQR_line_MHz": 25.0}, "O1": {"Vzz_1e21_V_per_m2": 12.5, "asymmetry": 0.02, "isotope": "17O", "quadrupole_coupling_size_MHz": 7.76, "highest_NQR_line_MHz": 2.33}, "O2": {"Vzz_1e21_V_per_m2": 5.61, "asymmetry": 0.05, "isotope": "17O", "quadrupole_coupling_size_MHz": 3.47, "highest_NQR_line_MHz": 1.04}}}, "ground_state": {"method": "r²SCAN", "program": "dft", "energy_above_hull_meV_per_atom": 70, "magnetic_order": "none"}, "notes_on_the_results": {"notes": ["By Löwdin's projections, Sb's p orbital along the axis of Vzz holds 0.63 electrons, and the two across it 0.59 each on average. These counts move charge from anions to cations, so they compare only between sites with like neighbours, and to about 0.03 electron. In our tests an imbalance of under 0.2 electron followed the gradient poorly.", "At Ba1, Ba2, La, O1 and O2, a coarser mesh of k-points may change the gradient by up to a quarter, or by 0.04 × 10²¹ V/m² where it is small.", "The remaining notes are on the crystal's structure and ground state.", "The ground state's Fermi level lies about 1.6 eV above a gap of about 1.6 eV, with 1 electron between them for every 15 atoms.", "By the formula's charges, its Sb has a partly filled s shell, so in the real crystal those ions may split into two valences and open a gap. In our tests BaBiO₃, SrBiO₃ and BiO₂ were metals with one Bi site, but had gaps in lower forms with two."]}, "run_times": {"this_property": ["r²SCAN single point with electric field gradients, 2 runs (15 atoms): 8 s (448 k-points) and 11 s (972 k-points) on 16 vCPUs (AMD EPYC).", "r²SCAN single point (15 atoms, 448 k-points): 9 s on 16 vCPUs (AMD EPYC).", "Together these used 7.5 vCPU-minutes."]}}